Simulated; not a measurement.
{"property": "binding energies and charge levels of a defect pair", "host": "germanium", "formula": "Ge", "space_group": "Fd-3m", "defect": "Al on a site of Ge next to Sn on a site of Ge", "symbol": "Al_Ge–Sn_Ge", "method": "The defects' values and the gaps are calculated by DFT, and not measured. The main ones are the hybrid HSE06's, with r²SCAN's beside them where those were obtained. The program is the DFT code, a plane-wave PAW code, at 420 eV, with one mean-value k-point in each supercell. In every functional the cell is held at r²SCAN's lattice, and the host's sites and the distances between them are r²SCAN's. At each charge r²SCAN relaxed many starts in the small cell (sites, bonds made or broken, spins and random moves), and the best of those in the main cell. HSE06 then relaxed the best few at the charges that might be stable, with further starts where a carrier might settle on one atom. In the main cell the lowest states' energies add r²SCAN's change from that k-point to a 2×2×2 mesh. Charged cells have Kumagai and Oba's correction (Phys. Rev. B 89, 195205), by our own code, with the static permittivity. Band edges are the perfect crystal's in the same functional, a hybrid's from a coarse mesh plus r²SCAN's change to a fine one, and they aren't shifted to the measured gap. As a check of the size, r²SCAN's lowest structures were relaxed again in the large cell. There is no spin–orbit coupling, dispersion term or vibrational energy. Each run's spin is collinear and fixed. Open shells with no net spin were tried only on dangling bonds in a covalent crystal, or where some moments had turned over by themselves. Holes on separate anions were mostly tried only with parallel spins, so their net spin is undecided.", "known_error": "Against 60 measured levels of pairs, most of them in Si and none a deep one in an oxide, this method's HSE06 missed by 0.09 eV on average and by at most 0.42, so close levels or spins may be in the wrong order, and 14 of the 60 came out metastable or at or beyond a band's edge. Against 18 measured binding energies HSE06 missed by 0.21 eV on average and by at most 0.74, nearly always binding too strongly. Other functionals' values weren't checked against measurements. Levels in wide-gap oxides and nitrides are probably less sure, since they move with the share of exact exchange. The large cell moved about 95% of r²SCAN's levels and bindings by 0.09 eV or less, though it tends to move a layered host's further. Searching 61 defects again, with three times the random moves, found a lower state in HSE06 for 5 of them, by 0.2 to 0.5 eV, and at 7 of 183 stable charges.", "definitions": "The two parts are nearest neighbours of their kinds of site, and an interstitial lies beside its partner or on an atom beside it. A binding energy is the separate parts' energy less the pair's, so it's positive where they attract. At a fixed charge the parts share it in the cheapest way that their counted states allow, which may leave a hole (h⁺) or an electron (e⁻) to the crystal. At a given Fermi level each has its own stable charge, and electrons come and go at that level. A neutral defect is the lowest of its neutral state and its charged ones with their carriers given to the crystal, at the band's edge or self-trapped. Each charge has the lowest sites, shape and spin that were found for it, so a level may join states on unlike sites. Levels are thermodynamic. Stable charges, structures and unlabelled values are HSE06's. A level at or just beyond an edge is of a localised state, and may lie inside the real gap, above all where HSE06's is too narrow. Another functional's values are for the same charges, from its own valence band, and may lie outside its own gap. They're left out where no such state was obtained in it, or its lowest isn't counted. A state isn't counted if a carrier has over 30% of its weight spread on the far half of the atoms, so shallow, hydrogen-like levels are missing, and such a donor or acceptor shows as charged across the gap. Nor is one in which the host breaks down at an extreme charge, by joining its anions with more holes than the parts bring or by further atoms leaving their sites, though most that have a milder charge's shape do count, as do most pairs with v_O at +2. Such states weren't searched in full. A state's energy is its cell's less the perfect cell's, with its electrons exchanged at the valence band's top and no reservoir for its atoms. Its nearest atoms are in Å from its middle. An atom's moment is the spin in its share of the cell, which can be a neighbour's dangling bond's. A small v is a vacancy.", "notes_with_values_in_HSE06_unless_they_name_another_method": [], "band_gap_eV": {"HSE06": 0.75, "r2SCAN": 0.35}, "binding_energies": {"at_fixed_charge": [{"reaction": "Al_Ge(-1) + Sn_Ge(0) → Al_Ge–Sn_Ge(-1)", "binding_eV": {"HSE06": -0.14, "r2SCAN": -0.15, "r2SCAN_in_the_large_cell": -0.15}}], "by_fermi_level_in_HSE06": [{"fermi_level": "the valence band's top", "reaction": "Al_Ge(-1) + Sn_Ge(0) → Al_Ge–Sn_Ge(-1)", "binding_eV": {"HSE06": -0.14}}, {"fermi_level": "mid-gap", "reaction": "Al_Ge(-1) + Sn_Ge(0) → Al_Ge–Sn_Ge(-1)", "binding_eV": {"HSE06": -0.14}}, {"fermi_level": "the conduction band's bottom", "reaction": "Al_Ge(-1) + Sn_Ge(0) → Al_Ge–Sn_Ge(-1)", "binding_eV": {"HSE06": -0.14}}], "between_neutral_defects_in_HSE06": {"binding_eV": {"HSE06": -0.14}, "with_their_carriers_in_the_crystal": ["Al_Ge–Sn_Ge(-1)", "Al_Ge(-1)"]}, "further_apart_in_r2SCAN": {"charge": -1, "about": "Some pairings beyond nearest neighbours, on the nearest pair's kinds of site, each relaxed once at its spin, with no search. A negative energy means that it's bound more strongly.", "pairings": [{"sites_apart_Å": 4.01, "energy_above_the_nearest_pair_eV": {"r2SCAN": -0.16}}, {"sites_apart_Å": 4.71, "energy_above_the_nearest_pair_eV": {"r2SCAN": -0.17}}, {"sites_apart_Å": 5.68, "energy_above_the_nearest_pair_eV": {"r2SCAN": -0.16}}]}}, "stable_charges_in_HSE06": [-1], "charge_transition_levels": [], "parts_alone": {"Al_Ge": {"stable_charges_in_HSE06": [-1], "charge_transition_levels": []}, "Sn_Ge": {"stable_charges_in_HSE06": [0], "charge_transition_levels": []}}, "states": [{"method": "HSE06, with r²SCAN's change to the finer mesh in its energy", "charge": -1, "stable_for_fermi_levels_eV": [0.0, 0.75], "net_spin_μB": 0, "structure": "One Al lies on a 4-fold site of Ge, with 3 Ge at 2.44 Å and 1 Sn at 2.59 Å. One Sn lies on a 4-fold site of Ge, with 3 Ge at 2.58 Å and 1 Al at 2.59 Å. Those two atoms are 2.59 Å apart.", "energy_eV": {"HSE06": 2026.335}, "of_which_Kumagai_Oba_correction_eV": 0.065, "nearest_atoms": ["Al -0.75 -0.75 0.75", "Sn 0.75 0.75 -0.75", "Ge 0.78 -2.09 2.09", "Ge -2.09 -2.09 -0.78", "Ge -2.09 0.78 2.09", "Ge 2.26 2.26 0.70", "Ge -0.70 2.26 -2.26", "Ge 2.26 -0.70 -2.26"]}], "search": {"charges_tried": [-3, -2, -1, 0, 1], "r2SCAN_relaxations_in_the_small_cell": 192, "r2SCAN_relaxations_in_the_main_cell": 5, "HSE06_relaxations": 1}, "host_crystal": {"lattice": "relaxed in r²SCAN", "primitive_cell_Å": ["0.0000 2.8377 -2.8377", "-2.8373 -2.8377 0.0000", "0.0000 2.8377 2.8377"], "atoms_Å": ["Ge -2.1280 0.7094 -2.1283", "Ge -0.7093 2.1283 2.1283"], "static_permittivity_in_r2SCAN_xx_yy_zz": [17.6, 17.6, 17.6], "supercells": {"small": {"atoms": 64, "nearest_image_Å": 11.3}, "main": {"atoms": 216, "nearest_image_Å": 17.0, "matrix": [[3, 6, 3], [3, 0, 3], [3, 0, -3]], "k_point": [0.23, -0.23, -0.25]}, "large": {"atoms": 440, "nearest_image_Å": 23.7}}}, "run_times": ["search of many r²SCAN relaxations, four at a time, in the small cell, 8 runs (64 atoms): 490 to 1,983 s each on 16 vCPUs (AMD EPYC, Intel Xeon).", "r²SCAN relaxation, in the main cell: 79 s on 32 vCPUs (AMD EPYC).", "r²SCAN relaxation, in the main cell, 8 runs: 6 to 10 s each on one H100.", "HSE06 band edges, in the primitive cell (2 atoms): 10 s on 32 vCPUs (AMD EPYC).", "r²SCAN band edges, in the primitive cell, 2 runs (2 atoms): 6 to 20 s each on 32 vCPUs (AMD EPYC).", "HSE06 relaxation, in the main cell, 2 runs: 16 to 19 s each on one H100.", "r²SCAN single point, in the main cell on 2×2×2 k-points: 239 s on 32 vCPUs (AMD EPYC).", "r²SCAN single point, in the main cell on 2×2×2 k-points, 5 runs: 11 s each on one H100.", "r²SCAN single point, in the main cell: 5 s on one H100.", "r²SCAN relaxation, in the large cell, 2 runs: 14 to 18 s each on one H100."]}